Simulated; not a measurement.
{"formula": "Mg2CrPd8", "space_group": "C2/m", "property": "altermagnetism and spin splitting", "method": {"name": "r²SCAN", "program": "dft", "known_error": "Its classing of a given order agreed with a second analysis for all 137 antiferromagnets in our tests, so it is as sure as the calculated order and structure."}, "notes": ["The remaining notes are on the crystal's structure and ground state.", "r²SCAN puts the magnetic metals Cr, Fe and Co too low in energy beside many of their compounds, so one that has been made can seem unstable, most of all where that element is among its competing phases.", "r²SCAN can give a metal moments that are too large, or that the real one lacks, and can choose the wrong order."], "values": {"is_altermagnet": false, "largest_spin_moment_within_a_sphere_μB": 3.4}, "structure": {"cell": {"a": 13.99, "b": 3.988, "c": 6.217, "beta": 106.49}, "sites": [["Mg", "4i", 0.2769, 0, 0.348], ["Cr", "2a", 0, 0, 0], ["Pd", "4i", 0.0944, 0, 0.4529], ["Pd", "4i", 0.179, 0, 0.912], ["Pd", "4i", 0.3612, 0, 0.8151], ["Pd", "4i", 0.4576, 0, 0.2724]], "relaxed_in": "r²SCAN", "starting_structure": "a calculated one from the Alexandria database"}, "ground_state": {"method": "r²SCAN", "program": "dft", "energy_above_hull_meV_per_atom": 29, "magnetic_order": "antiferromagnetic"}, "notes_on_the_results": {"notes": ["In the calculated order, spins are opposed in all of the Cr–Cr pairs at 3.99 Å. The real crystal's pattern can be another.", "It isn't an altermagnet, since a translation takes one spin's atoms to the other's, which makes the two spins' bands the same at every k-point. None of the orders that were searched is one."]}}